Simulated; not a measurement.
{"formula": "MgMnCu4Al2", "space_group": "I4_1/amd", "property": "relaxed structure and formation energy", "method": {"name": "r²SCAN", "program": "dft", "known_error": "On magnetic metals in our tests, it missed measured formation enthalpies by 0.08 eV per atom and volumes by 2% on average. Its competing phases and elements may have used any of our builds. Put on one zero, their energies agreed within 0.13 meV per atom in nine of ten, but about one magnetic run in fifty ended in another state."}, "notes": ["A learned potential took the relaxation's first steps, and DFT finished it. No distortion of lower symmetry was looked for, except any that an order of spins or orbitals brings, so the crystal may be unstable against one.", "The hull is built from a list of measured and predicted phases of these elements, in the same method. Most of those were relaxed by a learned potential and then loosely by DFT, which in a few left the potential's cell as it was.", "In our tests the cohesive energies of 22 transition metals missed by 0.4 eV per atom on average, and a compound carries its elements' errors in proportion.", "The states at the Fermi level are averaged over about 0.1 eV.", "Our list of phases has no other structure of this formula, so none was compared.", "A non-collinear magnetic order, of which none was calculated, may be lower.", "r²SCAN can give a metal moments that are too large, or that the real one lacks, and can choose the wrong order."], "caution": "Some of these results are doubtful; see the notes after them.", "values": {"formation_energy_eV_per_atom": -0.198, "energy_above_hull_meV_per_atom": 39, "cohesive_energy_eV_per_atom": 3.66, "band_gap_eV": 0.0, "states_at_fermi_level_per_eV_per_atom": 0.26, "unenhanced_sommerfeld_coefficient_mJ_per_K2_per_mol_of_atoms": 0.62, "density_g_per_cm3": 6.02, "volume_Å3_per_atom": 13.36, "magnetic_order": "antiferromagnetic", "kind_of_order_is_decided_in_this_method": true, "net_moment_μB_per_formula_unit": 0.0, "dimensions_of_bonding": 3, "is_polar": false, "nearest_neighbours_Å": {"Mn–Cu": 2.56, "Cu–Al": 2.57, "Mg–Cu": 2.62}, "neighbours": {"Mg": "8 Cu at 2.62 Å and 6 Al (2 at 2.96 and 4 at 3.00 Å)", "Mn": "8 Cu at 2.56 Å and 6 Al (2 at 2.99 and 4 at 3.00 Å)", "Cu": "2 Mn at 2.56 Å, 4 Al (2 at 2.57 and 2 at 2.61 Å), 2 Mg at 2.62 Å and 5 Cu (1 at 2.89, 2 at 2.97 and 2 at 3.00 Å)", "Al": "8 Cu (4 at 2.57 and 4 at 2.61 Å), 3 Mg (1 at 2.96 and 2 at 3.00 Å) and 3 Mn (1 at 2.99 and 2 at 3.00 Å)"}, "lowest_mixture_of_other_formulas": [{"formula": "Mg2Cu3Al", "space_group": "P6_3/mmc", "share_of_atoms": 0.375, "formation_energy_eV_per_atom": -0.232, "structure_is_from": "Alexandria"}, {"formula": "Cu2MnAl", "space_group": "Fm-3m", "share_of_atoms": 0.344, "formation_energy_eV_per_atom": -0.227, "structure_is_from": "the Materials Project"}, {"formula": "Cu9Al4", "space_group": "P-43m", "share_of_atoms": 0.203, "formation_energy_eV_per_atom": -0.23, "structure_is_from": "the Materials Project"}, {"formula": "MnAl", "space_group": "P4/mmm", "share_of_atoms": 0.078, "formation_energy_eV_per_atom": -0.324, "structure_is_from": "the Materials Project"}], "energy_above_that_mixture_meV_per_atom": 39}, "structure": {"origin_choice": 2, "cell": {"a": 5.997, "c": 11.884}, "sites": [["Mg", "4a", 0, 0.75, 0.125], ["Mn", "4b", 0, 0.25, 0.375], ["Cu", "16f", 0.2592, 0, 0], ["Al", "8e", 0, 0.25, 0.1237]], "relaxed_in": "r²SCAN", "before_relaxation": {"source": "a calculated one from the Open Quantum Materials Database", "space_group": "I4_1/amd", "origin_choice": 2, "cell": {"a": 5.889, "c": 12.28}, "sites": [["Mg", "4a", 0, 0.75, 0.125], ["Mn", "4b", 0, 0.25, 0.375], ["Cu", "16f", 0.2634, 0, 0], ["Al", "8e", 0, 0.25, 0.1208]]}}, "notes_on_the_results": {"notes": ["The formation energy is relative to hcp Mg, antiferromagnetic δ-Mn (lower in r²SCAN than its usual form), fcc Cu and fcc Al.", "In its magnetic order, a distortion strains the crystal by up to 0.9% and shifts atoms by up to 0.02 Å, which is averaged out in the structure that is given.", "Its electrons could fill whole bands, but these overlap the next by at least 1.38 eV."]}, "run_times": {"relaxation_and_ground_state": ["The learned potential PET-OMat, first guess at the structure, which DFT may not use (16 atoms): 12 s on 4 vCPUs (Intel Xeon).", "r²SCAN single point, 5 runs (16 atoms, spin-polarised): from 21 s to 41 s (both of those: 147 k-points, light settings) on 4 vCPUs (Intel Xeon), summing to 2.4 min.", "r²SCAN single point, 9 runs (spin-polarised): from 8 s (16 atoms, 432 k-points, light settings) to 2.3 min (64 atoms, 108 k-points, light settings) on 16 vCPUs, summing to 7.0 min.", "r²SCAN relaxation, 3 runs (spin-polarised): from 19 s (16 atoms, 200 k-points, 6 steps) to 43 s (32 atoms, 100 k-points, 6 steps) on 16 vCPUs, summing to 1.8 min.", "r²SCAN single point with band energies (32 atoms, 196 k-points, bands at 130 k-points, spin-polarised): 77 s on 16 vCPUs (AMD EPYC).", "Together these used 2.9 vCPU-hours."]}}